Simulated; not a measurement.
{"formula": "V8Al4CN3", "space_group": "P-3m1", "property": "magnetic ground state among collinear orders", "method": {"name": "r²SCAN", "program": "dft", "known_error": "On metals of V to Ni other than oxides and halides in our tests, it told rightly whether a magnet has a net moment or is an antiferromagnet in 82 of 96, made strong magnets' net moments 14% too large on average, and gave moments to 13 of 22 that have no magnetic order. Its competing phases and elements may have used any of our builds. Put on one zero, their energies agreed within 0.13 meV per atom in nine of ten, but about one magnetic run in fifty ended in another state."}, "notes": ["The moments are spins alone, and a site's is that within a sphere whose radius is about 0.4 of its atom's shortest bond.", "A label such as V1 counts that element's sites, in the structure's order.", "Plain r²SCAN's moments in the antiferromagnetic metals that we tested were about right where the measured ones are large, but 1 to 2 μB too high where those are about 2 μB or less. Plain r²SCAN also gives moments, small or large, to many metals that have no magnetic order."], "caution": "Some of these results are doubtful; see the notes after them.", "values": {"magnetic_order": "antiferromagnetic", "kind_of_order_is_decided_in_this_method": true, "net_moment_μB_per_formula_unit": 0.0, "site_moments_μB": {"V1": [0.07, -0.07], "V2": [0.19, -0.19], "V3": [0.73, -0.73], "V4": [0.68, -0.68]}, "list_of_orders": [{"order": "the ground state's order (spins opposed in 1/3 of the V3–V3 pairs at 2.78 Å, all at 3.99 Å and 1/3 of the V4–V4 pairs at 15.46 Å)", "energy_meV_per_magnetic_atom": -9.6}, {"order": "spins opposed in 1/3 of the V3–V3 pairs at 2.78 Å, all at 3.99 Å and 2/3 of the V4–V4 pairs at 15.46 Å", "energy_meV_per_magnetic_atom": -9.4}, {"order": "no moments", "energy_meV_per_magnetic_atom": 0}]}, "structure": {"cell": {"a": 2.858, "c": 26.383}, "sites": [["V", "2d", "1/3", "2/3", 0.0431], ["V", "2d", "1/3", "2/3", 0.2065], ["V", "2d", "1/3", "2/3", 0.5432], ["V", "2d", "1/3", "2/3", 0.7078], ["Al", "2d", "1/3", "2/3", 0.3744], ["Al", "2d", "1/3", "2/3", 0.875], ["C", "1a", 0, 0, 0], ["N", "1b", 0, 0, 0.5], ["N", "2c", 0, 0, 0.2492]], "relaxed_in": "r²SCAN", "starting_structure": "a calculated one, made by putting other elements into a structure from the Materials Project or the Crystallography Open Database and relaxing it with the learned potential PET-OMat"}, "ground_state": {"method": "r²SCAN", "program": "dft", "energy_above_hull_meV_per_atom": 28}, "notes_on_the_results": {"notes": ["By their coarse meshes of k-points, the list's energies can be several meV off.", "Spins are opposed in 1/3 of the V3–V3 pairs at 2.81 Å and in 2/3 at 2.86 Å. The pairs that N bridges at over 140° are V–N–V at 4.00 Å (180°), all opposed. DFT often gives a metal weak moments that the real one lacks, so this one's may not be real.", "This is the lowest state found from 13 collinear starts. The list's distances and energies, per magnetic atom, are from rougher runs with fewer k-points, on the structure relaxed from parallel spins. With the two compared states relaxed and with the full k-points, this state lies 11.6 meV per magnetic atom below the state without moments. The atoms that count as magnetic here are half of the V.", "In its magnetic order, a distortion shifts atoms by up to 0.01 Å, which is averaged out in the structure that is given."]}}